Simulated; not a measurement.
{"series": "Two layers of H-MoTe₂, parallel", "what_changes": "the density of added electrons", "about": "These values are gathered from the members' own records, and the series may have further members that aren't given here. A pair of members is compared in the methods that have both. The methods disagree on it if two put it in opposite orders, each by more than any stated margin, and it's otherwise too close to tell if one is within that margin. Signs are counted likewise. A percentage is null where the mean size is within the margin. Agreement between methods doesn't show that they're right.", "quantities": [{"quantity": "the potential's step in the first hollow (AbA BcB), in mV", "methods_and_checks": ["Plane-wave PAW DFT in VASP, for free-standing layers with static nuclei, each in its method's own structure. Each layer's type of structure is assumed, and it may never have been made in that form. A stacking's letters are its planes' sites from the bottom, with capitals for the anions and a space between layers. A step is the electrostatic potential in the vacuum above less that below. With carriers, r²SCAN+rVV10's steps are 38% off those measured in bilayers over one gate, and mostly too high. The atoms are held."], "members": [{"member": "−3×10¹³ electrons/cm²", "r²SCAN+rVV10": -12.1, "LDA": -54.5}, {"member": "−1×10¹³ electrons/cm²", "r²SCAN+rVV10": -26.6, "LDA": -64.9}, {"member": "−0.3×10¹³ electrons/cm²", "r²SCAN+rVV10": -41.0, "LDA": -68.1}, {"member": "0×10¹³ electrons/cm²", "r²SCAN+rVV10": -51.8, "LDA": -69.4}, {"member": "+0.3×10¹³ electrons/cm²", "r²SCAN+rVV10": -42.1, "LDA": -65.7}, {"member": "+1×10¹³ electrons/cm²", "r²SCAN+rVV10": -30.6, "LDA": -57.9}, {"member": "+3×10¹³ electrons/cm²", "r²SCAN+rVV10": -18.6, "LDA": -40.0}], "agreement": {"margin": 0.5, "all methods": {"on_each_member's_sign": {"agree": 7, "disagree": 0}, "on_each_pair's_order": {"agree": 17}}, "LDA against r²SCAN+rVV10": {"on_each_member's_sign": {"agree": 7, "disagree": 0}, "on_each_pair's_order": {"agree": 18}, "mean_difference": -28.2, "mean_absolute_difference_as_percent_of_the_mean_size": 88.7, "mean_absolute_difference_in_changes_between_members_as_percent_of_their_mean_size": 62.0}}}, {"quantity": "the energy of the bridge over the first hollow (AbA BcB), in meV per cell"}]}